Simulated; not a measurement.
{"formula": "Sr2MnPt3Ga4", "space_group": "P-4m2", "property": "altermagnetism and spin splitting", "method": {"name": "r²SCAN", "program": "dft", "known_error": "Its classing of a given order agreed with a second analysis for all 137 antiferromagnets in our tests, so it is as sure as the calculated order and structure."}, "notes": ["In the calculated order, spins are opposed in half of the Mn–Mn pairs at 4.30 Å and in all at 6.08 Å. The real crystal's pattern can be another.", "The values leave out spin–orbit coupling.", "The remaining notes are on the crystal's structure and ground state.", "r²SCAN can give a metal moments that are too large, or that the real one lacks, and can choose the wrong order."], "caution": "The crystal's structure or ground state is in some doubt; see the notes after the results.", "values": {"is_altermagnet": false, "largest_spin_moment_within_a_sphere_μB": 3.87}, "structure": {"cell": {"a": 4.3, "c": 10.756}, "sites": [["Sr", "2g", 0, 0.5, 0.2525], ["Mn", "1a", 0, 0, 0], ["Pt", "1b", 0.5, 0.5, 0], ["Pt", "2g", 0, 0.5, 0.6275], ["Ga", "1c", 0.5, 0.5, 0.5], ["Ga", "1d", 0, 0, 0.5], ["Ga", "2g", 0, 0.5, 0.8661]], "relaxed_in": "r²SCAN", "starting_structure": "a calculated one from the Alexandria database"}, "ground_state": {"method": "r²SCAN", "program": "dft", "energy_above_hull_meV_per_atom": 32, "magnetic_order": "antiferromagnetic"}, "notes_on_the_results": {"notes": ["It isn't an altermagnet, since a translation takes one spin's atoms to the other's, which makes the two spins' bands the same at every k-point. None of the orders that were searched is one.", "The remaining notes are on the crystal's structure and ground state.", "In its magnetic order, a distortion shifts atoms by up to 0.01 Å, which is averaged out in the structure that is given."]}}